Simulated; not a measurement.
{"formula": "CaF2", "space_group": "Fm-3m", "property": "sound speeds, the Debye temperature, and rough estimates of the thermal conductivity", "method": {"name": "Christoffel's equation for sound, starting from the crystal as relaxed in r²SCAN+D3", "program": "dft", "run_in": "r²SCAN+D3", "by_quantity": ["Debye temperature, longitudinal speed of sound, transverse speed of sound: r²SCAN+D3, from the elastic constants"], "in_general": "The elastic constants, from strained cells in the ground state's own method, give the speeds and the Debye temperature. Cahill's model gives the conductivity of a glass, and Slack's formula a rough one for the crystal, with no scattering calculated and the anharmonicity guessed from Poisson's ratio. In our test on 51 measured crystals, with r²SCAN's elastic constants, Slack's was typically off by a factor of 2.6, either way. The ground state's own program gives the stresses. Our own scripts fit the elastic constants to them, and apply the published formulas."}, "values": {"longitudinal_sound_speed_of_a_polycrystal_in_km/s": 6.84, "shear_sound_speed_of_a_polycrystal_in_km/s": 3.73, "Debye_mean_of_the_sound_speeds_in_km/s": 4.13, "highest_sound_speed_in_any_direction_in_km/s": 7.34, "lowest_sound_speed_in_any_direction_in_km/s": 3.35, "acoustic_impedance_of_a_polycrystal_in_MRayl": 22.3, "Debye_temperature_from_the_elastic_constants_in_K": 520, "least_lattice_thermal_conductivity_at_300_K_by_Cahill's_model_in_W/(m_K)": 1.17, "lattice_thermal_conductivity_at_300_K_by_Slack's_formula_in_W/(m_K)": 14.9}, "structure": {"cell": {"a": 5.42}, "sites": [["Ca", "4a", 0, 0, 0], ["F", "8c", 0.25, 0.25, 0.25]], "relaxed_in": "r²SCAN+D3", "starting_structure": "a measured one from the Crystallography Open Database"}, "notes_on_the_results": {"notes": ["Sound, from the elastic constants by the DFT code's r²SCAN+D3: in a polycrystal 6.84 km/s lengthwise and 3.73 in shear, from a bulk modulus of 92.1 GPa, a shear modulus of 45.3 GPa and a density of 3.26 g/cm³. Its acoustic impedance is 22.3 MRayl.", "The three waves' speeds in km/s are 7.34, 3.35 and 3.35 along a. Over all directions they range from 3.35 to 7.34.", "Debye temperature: 520 K, from a mean speed of 4.13 km/s, which is over the single crystal's directions and weights the slowest waves most.", "Cahill's model gives 1.17 W/(m K) at 300 K for the conductivity that its lattice would have as a glass, which is roughly the least that it could have.", "Slack's formula gives 15 W/(m K) at 300 K, for 3 atoms in the primitive cell and a Grüneisen parameter of 1.71, which is only guessed from Poisson's ratio, 0.29. No scattering of phonons was calculated."]}, "run_times": {"this_calculation": ["r²SCAN+D3 relaxation in a fixed cell for the elastic constants, 2 runs (3 atoms, 432 k-points, 3 steps): 17 to 26 s each on 4 vCPUs (Intel Xeon)."]}}